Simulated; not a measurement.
{"formula": "MgHg4S5", "space_group": "I-4m2", "property": "infrared spectrum", "method": {"name": "r²SCAN+rVV10, from the harmonic vibrations at Γ and the Born charges, with the response to a field in r²SCAN", "program": "dft", "known_error": "In our tests of r²SCAN on 200 measured infrared and Raman lines of 41 crystals, half of the frequencies were within 1.6% and nine in ten within 7%, soft ones worst, but no intensity was compared with a measurement."}, "notes": ["By symmetry, the optical modes are 4A1, seen in Raman spectra alone; and 5B2 + 9E, seen in both Raman and infrared spectra.", "The lines are at their harmonic, transverse frequencies. Stability away from Γ wasn't calculated. Intensities are areas, averaged over directions and for a mole of the formula as it's written. A relative one has the largest as 100, and is null where symmetry forbids the line. Brackets give the direction of the field that is absorbed. Only the main shares of the kinetic energy are given. A line with no motion named may still stretch bonds.", "The remaining notes are on the crystal's structure and ground state.", "The ground state's two gaps alone don't show whether spin–orbit coupling has inverted the bands."], "caution": "Some of these results are doubtful; see the notes after them.", "values": {"infrared_active_lines": 14, "strongest_line_cm-1": 182, "its_intensity_km_per_mol": 2037, "total_intensity_km_per_mol": 4181, "highest_polar_longitudinal_frequency_cm-1": 368, "lines": [{"frequency_cm-1": 15, "symmetry": "E (⊥ c)", "relative_intensity": 0, "raman_active": true, "kinetic_energy": "Hg 94%"}, {"frequency_cm-1": 20, "symmetry": "E (⊥ c)", "relative_intensity": 0, "raman_active": true, "kinetic_energy": "Hg 93%"}, {"frequency_cm-1": 24, "symmetry": "E (⊥ c)", "relative_intensity": 0, "raman_active": true, "kinetic_energy": "Hg 92%"}, {"frequency_cm-1": 61, "symmetry": "A1", "relative_intensity": null, "raman_active": true, "kinetic_energy": "Hg 91%"}, {"frequency_cm-1": 67, "symmetry": "E (⊥ c)", "relative_intensity": 6, "raman_active": true, "kinetic_energy": "S 50%, Mg 40%"}, {"frequency_cm-1": 73, "symmetry": "B2 (∥ c)", "relative_intensity": 0, "raman_active": true, "kinetic_energy": "Hg 88%"}, {"frequency_cm-1": 97, "symmetry": "A1", "relative_intensity": null, "raman_active": true, "kinetic_energy": "Hg 99%"}, {"frequency_cm-1": 155, "symmetry": "B2 (∥ c)", "relative_intensity": 20, "raman_active": true, "kinetic_energy": "S 62%, Hg 21%, Mg 17%"}, {"frequency_cm-1": 182, "symmetry": "E (⊥ c)", "relative_intensity": 100, "raman_active": true, "kinetic_energy": "S 88%", "motion": "stretches Hg–S"}, {"frequency_cm-1": 211, "symmetry": "E (⊥ c)", "relative_intensity": 0, "raman_active": true, "kinetic_energy": "S 92%", "motion": "stretches Hg–S"}, {"frequency_cm-1": 215, "symmetry": "B2 (∥ c)", "relative_intensity": 29, "raman_active": true, "kinetic_energy": "S 75%, Mg 18%", "motion": "stretches Hg–S"}, {"frequency_cm-1": 237, "symmetry": "E (⊥ c)", "relative_intensity": 7, "raman_active": true, "kinetic_energy": "S 92%", "motion": "stretches Hg–S"}, {"frequency_cm-1": 253, "symmetry": "E (⊥ c)", "relative_intensity": 0, "raman_active": true, "kinetic_energy": "S 94%", "motion": "stretches Hg–S"}, {"frequency_cm-1": 261, "symmetry": "A1", "relative_intensity": null, "raman_active": true, "kinetic_energy": "S 91%", "motion": "stretches Hg–S"}, {"frequency_cm-1": 275, "symmetry": "B2 (∥ c)", "relative_intensity": 0, "raman_active": true, "kinetic_energy": "S 98%", "motion": "stretches Hg–S"}, {"frequency_cm-1": 276, "symmetry": "A1", "relative_intensity": null, "raman_active": true, "kinetic_energy": "S 99%", "motion": "stretches Hg–S"}, {"frequency_cm-1": 348, "symmetry": "B2 (∥ c)", "relative_intensity": 20, "raman_active": true, "kinetic_energy": "Mg 60%, S 40%", "motion": "stretches Mg–S"}, {"frequency_cm-1": 353, "symmetry": "E (⊥ c)", "relative_intensity": 22, "raman_active": true, "kinetic_energy": "Mg 53%, S 47%", "motion": "stretches Mg–S"}]}, "structure": {"cell": {"a": 4.144, "c": 29.047}, "sites": [["Mg", "2a", 0, 0, 0], ["Hg", "4e", 0, 0, 0.1988], ["Hg", "4e", 0, 0, 0.4037], ["S", "2c", 0, 0.5, 0.25], ["S", "4f", 0, 0.5, 0.0448], ["S", "4f", 0, 0.5, 0.6476]], "relaxed_in": "r²SCAN+rVV10", "starting_structure": "a calculated one, made by putting other elements into a structure from the Materials Project or the Crystallography Open Database and relaxing it with the learned potential PET-OMat"}, "ground_state": {"method": "r²SCAN+rVV10", "program": "dft", "energy_above_hull_meV_per_atom": 50, "magnetic_order": "none"}, "notes_on_the_results": {"notes": ["The Born charges, as means over directions and each element's atoms, are 2.14 for Mg, 2.74 for Hg and −2.62 for S.", "The lowest vibration at Γ, at 15 cm⁻¹, is too near zero to tell whether the crystal would distort.", "Spin–orbit coupling may invert the bands, and these values, which leave it out, could then be far off.", "The remaining notes are on the crystal's structure and ground state.", "In r²SCAN+rVV10, a gap as narrow as this crystal's is often half the real one, or less."]}, "run_times": {"this_property": ["r²SCAN+rVV10 finite-difference Γ-point phonons with their ground state (10 atoms, 243 k-points): 2.6 min on 16 vCPUs (AMD EPYC).", "r²SCAN DFPT permittivity and Born charges with their ground state (10 atoms, 243 k-points, 243-point k-mesh for the density and further k-points of its own for the field's response): 5 s on one H100 GPU.", "Together these used 42 vCPU-minutes and 5 s of an H100."]}}